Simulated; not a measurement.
{"material": "amorphous SiO₂/largely crystalline HfO₂ with an oxide layer of 75% Tc and 25% Ba", "family": "dipole layers between amorphous silica and largely crystalline hafnia", "design": {"dopant": "Tc", "codopant": "Ba", "share": 25}, "added_cations_1e14_per_cm2": {"Ba": 1.81, "Tc": 5.44}, "method": "Learned potentials made this structure. NEP89 quenched the two films, and PET-MAD relaxed them, and then, with every mass set to 25 u, melted the middle of the stack at 5000 K, held it at 3200 K for 4.5 ps, cooled it to 1400 K in 9 ps and then to 100 K, and relaxed it. r²SCAN at 500 eV (PAW, Γ point, dipole correction) then relaxed it for up to 12 steps, towards 0.12 eV/Å. Atoms tagged 0 stayed where the potentials put them, and those tagged 2 moved as one body. The undoped stacks' and crystalline oxides' values were calculated beforehand in the DFT code, with the same PAW files. A threshold shift is the vacuum step of a blank, which is the same stack with a layer of HfO₂, less this stack's. In trials with Tc alone, no chain of bonds joined the silica to the hafnia in 8 of 11 cells. The shift of such a cell is that of two separate faces with the oxide between them, and not of a bonded gate stack.", "check_against_measurements": "This method missed its check: for six elements, differences between mean shifts were 0.32 V off, where 0.25 was allowed and predicting no change gives 0.44. That supports a large change's direction, and not its size. The other quantities are unchecked. No measured shift was compared for Ba. No measured shift was compared for Tc.", "limits": "There is no silicon channel, gate metal or fixed charge, and the layer was put at the interface by hand. The potentials have no explicit long-range electrostatics. PET-MAD's energies favour large dipoles more than r²SCAN's do, so it probably exaggerates differences between layers. The slab's free faces can set its gap. The melt's height is fixed by an assumed volume for each oxide, which the added thickness mostly repeats.", "note": "This is one small glass. Its step scatters from glass to glass by 0.6 to 1.2 V, depending on the layer, so only the mean of many is a prediction. A state's shares are as the DFT code divides it among the atoms, and another division would give other shares.", "zero_of_the_shifts": "The blank only adds HfO₂ to HfO₂, which should shift nothing, yet its vacuum step lies 0.26 ± 0.05 V from that of the stack with no layer, for an unknown cause. So the zero of these shifts is unsure by about that much, and those from the blank were mostly more negative than the measured ones.", "r2SCAN": {"vacuum_step_hafnia_less_silica_eV": -0.335, "slab_gap_eV": 1.297, "highest_filled_state_shares": {"Si": 0.0, "O": 0.95, "Hf": 0.05, "Tc": 0.0, "Ba": 0.0}, "lowest_empty_state_shares": {"Si": 0.01, "O": 0.49, "Hf": 0.0, "Tc": 0.5, "Ba": 0.01}, "threshold_shift_V": -1.686, "largest_force_left_eV_per_angstrom": 0.798, "dopants": {"Ba": {"effective_coordination_number": 6.02, "oxygen_bond_angstrom": 2.76, "share_of_its_oxygens_on_Si": 0.33, "share_of_its_oxygens_on_Hf": 0.27}, "Tc": {"effective_coordination_number": 3.94, "oxygen_bond_angstrom": 1.723, "share_of_its_oxygens_on_Si": 0.04, "share_of_its_oxygens_on_Hf": 0.36}}, "Si_O_Si_bridges": 48, "oxygens_on_one_Si": 1, "O_O_bonds": 0}, "structure_from_the_learned_potentials": {"cell_angstrom": [10.5, 10.5, 32.0], "elements": "Si O O Si O O Si O O O O O O O O O O O Si Si O Si O O O O Si Si O O Si O O Si Si O Si O Si Si O O O O Si Si O O O O O O O Si Si O O O Si Si Si O O Si O O O Si O O O Si O Hf Hf O Hf O O O Hf O O Hf O O O O O O Hf Hf Hf O O O O Hf O Hf Hf O O Hf Hf O O Hf O Hf Hf O Hf O Hf O Hf O O O O O Hf O O Hf O O O Hf O O O O O O O O O O O Hf O Hf O O O O Tc Tc O O O Tc O O O O Tc O O Ba O O O O O O O Tc Ba O O O Tc", "tags": "1101100101110010011011110110010001000101000001111001001000110110100010101112221221122122211212112222111212211222211211112211221211212112212211121111111111111111111111111111111", "positions_angstrom": [[4.374, 9.808, 11.638], [3.503, 6.86, 9.802], [6.627, 9.704, 5.561], [9.645, 0.96, 11.217], [7.489, 6.452, 12.144], [6.718, 4.893, 7.755], [4.509, 2.993, 8.468], [5.87, 2.912, 9.341], [7.6, 8.615, 7.853], [0.446, 0.736, 12.211], [5.03, 5.836, 11.542], [7.133, 9.535, 10.343], [5.556, 5.339, 5.418], [1.045, 4.351, 6.079], [4.406, 9.909, 10.036], [8.348, 3.036, 8.418], [1.243, 9.675, 5.692], [7.268, 4.686, 10.392], [0.831, 6.278, 11.303], [0.204, 8.68, 6.469], [3.998, 8.278, 12.033], [7.366, 9.935, 11.879], [3.232, 0.424, 12.103], [0.97, 7.573, 10.37], [4.457, 6.346, 7.538], [8.208, 0.831, 11.989], [3.689, 6.836, 11.389], [7.862, 9.688, 6.638], [9.864, 2.401, 6.382], [0.694, 4.76, 10.609], [4.021, 10.445, 8.578], [7.293, 3.114, 5.97], [2.915, 6.08, 5.445], [0.712, 3.202, 10.051], [3.371, 5.82, 8.6], [4.822, 3.277, 6.889], [7.117, 3.914, 8.999], [9.71, 10.302, 10.102], [1.555, 5.878, 6.334], [6.571, 6.048, 10.927], [3.652, 4.265, 9.018], [3.831, 10.454, 5.458], [1.917, 5.953, 7.916], [3.85, 1.557, 8.667], [6.113, 4.17, 6.416], [1.79, 0.637, 11.282], [6.598, 7.127, 9.751], [10.134, 6.642, 12.387], [5.797, 10.19, 12.374], [1.891, 1.73, 6.31], [5.171, 9.845, 7.596], [1.933, 2.261, 10.748], [8.015, 0.734, 7.127], [0.844, 2.901, 6.815], [8.686, 7.244, 12.846], [9.223, 9.119, 5.96], [2.683, 10.059, 7.742], [0.941, 3.118, 8.428], [0.148, 8.92, 9.711], [7.688, 8.319, 9.418], [2.395, 0.167, 6.256], [2.361, 6.118, 12.018], [8.276, 8.819, 12.696], [8.362, 2.306, 6.948], [1.596, 9.946, 10.234], [4.749, 7.971, 5.539], [0.517, 7.113, 6.077], [4.431, 6.442, 5.923], [9.177, 7.934, 9.856], [0.293, 8.938, 8.076], [9.859, 2.455, 10.578], [5.069, 9.499, 5.997], [10.331, 2.081, 21.084], [6.457, 2.15, 22.481], [9.088, 3.774, 21.208], [3.75, 9.05, 24.763], [4.867, 7.301, 25.051], [6.232, 0.298, 26.524], [10.426, 5.445, 20.944], [3.748, 5.555, 24.763], [4.865, 0.3, 25.049], [10.318, 3.784, 22.949], [9.74, 8.886, 16.764], [7.53, 9.044, 26.152], [3.75, 2.052, 24.761], [2.34, 6.398, 15.296], [9.0, 5.547, 24.763], [6.276, 2.044, 24.565], [8.675, 0.294, 26.574], [8.406, 6.758, 14.407], [9.111, 0.392, 21.22], [2.282, 9.048, 26.156], [1.117, 9.025, 22.41], [3.426, 3.802, 26.575], [7.484, 1.606, 17.837], [7.702, 3.78, 22.657], [8.674, 3.793, 26.573], [4.864, 3.803, 25.049], [8.679, 7.296, 26.58], [7.527, 2.044, 26.15], [3.777, 0.171, 21.332], [5.144, 9.093, 21.034], [7.781, 2.098, 20.658], [2.279, 2.051, 26.151], [6.226, 0.729, 19.347], [0.983, 3.801, 26.525], [9.001, 9.044, 24.762], [1.316, 2.104, 22.439], [6.387, 4.625, 14.023], [10.119, 7.296, 25.055], [10.115, 3.796, 25.05], [1.03, 9.039, 24.572], [7.53, 5.545, 26.152], [2.339, 0.349, 22.74], [6.56, 9.207, 22.456], [3.431, 7.303, 26.582], [1.23, 5.386, 22.517], [7.828, 5.42, 20.781], [3.279, 3.829, 19.312], [5.116, 0.285, 22.969], [6.278, 9.042, 24.568], [6.238, 7.296, 26.525], [3.998, 7.421, 21.192], [2.571, 9.037, 20.977], [6.233, 3.799, 26.523], [2.279, 5.551, 26.155], [5.242, 3.806, 22.93], [1.026, 2.044, 24.567], [4.16, 0.296, 19.235], [9.187, 7.098, 21.076], [6.277, 5.546, 24.567], [2.334, 3.794, 22.309], [1.027, 5.545, 24.569], [10.085, 9.024, 21.005], [9.859, 6.138, 16.612], [3.425, 0.302, 26.574], [8.999, 2.043, 24.759], [5.079, 5.759, 20.874], [0.988, 7.295, 26.53], [0.984, 0.3, 26.525], [7.443, 9.966, 20.402], [6.377, 5.493, 22.386], [5.137, 7.327, 22.924], [10.115, 0.295, 25.05], [5.692, 7.155, 16.72], [2.77, 3.78, 14.323], [6.082, 9.588, 17.948], [7.567, 4.714, 16.465], [7.835, 5.036, 14.819], [4.872, 8.382, 17.571], [5.078, 2.333, 18.28], [9.906, 2.133, 16.559], [5.28, 1.682, 20.902], [3.378, 2.166, 18.937], [2.332, 1.887, 17.668], [7.627, 7.486, 22.271], [4.111, 4.731, 16.636], [7.717, 0.391, 22.741], [9.178, 2.012, 18.054], [4.196, 7.562, 18.968], [8.964, 7.335, 19.031], [5.865, 4.864, 18.604], [1.179, 7.496, 18.181], [1.366, 4.282, 16.742], [2.402, 6.983, 22.314], [2.512, 1.653, 20.524], [3.687, 9.019, 16.575], [9.332, 3.52, 18.905], [10.379, 7.27, 22.877], [10.082, 7.476, 17.631], [4.044, 3.313, 12.335], [10.367, 0.222, 22.895], [9.006, 3.982, 14.26], [9.829, 0.701, 18.954], [2.629, 4.8, 15.76]]}, "structure_after_r2SCAN": {"cell_angstrom": [10.5, 10.5, 32.0], "elements": "Si O O Si O O Si O O O O O O O O O O O Si Si O Si O O O O Si Si O O Si O O Si Si O Si O Si Si O O O O Si Si O O O O O O O Si Si O O O Si Si Si O O Si O O O Si O O O Si O Hf Hf O Hf O O O Hf O O Hf O O O O O O Hf Hf Hf O O O O Hf O Hf Hf O O Hf Hf O O Hf O Hf Hf O Hf O Hf O Hf O O O O O Hf O O Hf O O O Hf O O O O O O O O O O O Hf O Hf O O O O Tc Tc O O O Tc O O O O Tc O O Ba O O O O O O O Tc Ba O O O Tc", "tags": "1101100101110010011011110110010001000101000001111001001000110110100010101112221221122122211212112222111212211222211211112211221211212112212211121111111111111111111111111111111", "positions_angstrom": [[4.372, 9.741, 11.631], [3.543, 6.802, 9.839], [6.627, 9.704, 5.561], [9.673, 0.937, 11.204], [7.44, 6.477, 12.223], [6.718, 4.893, 7.755], [4.509, 2.993, 8.468], [5.881, 2.902, 9.352], [7.6, 8.615, 7.853], [0.436, 0.69, 12.218], [5.087, 5.732, 11.538], [7.13, 9.473, 10.34], [5.556, 5.339, 5.418], [1.045, 4.351, 6.079], [4.415, 9.896, 10.027], [8.348, 3.036, 8.418], [1.243, 9.675, 5.692], [7.297, 4.628, 10.444], [0.885, 6.234, 11.237], [0.204, 8.68, 6.469], [4.148, 8.188, 12.012], [7.394, 9.875, 11.862], [3.216, 0.289, 12.121], [0.984, 7.494, 10.257], [4.457, 6.346, 7.538], [8.188, 0.826, 11.959], [3.743, 6.723, 11.434], [7.862, 9.688, 6.638], [9.864, 2.401, 6.382], [0.753, 4.707, 10.585], [4.021, 10.445, 8.578], [7.293, 3.114, 5.97], [2.915, 6.08, 5.445], [0.756, 3.144, 10.061], [3.371, 5.82, 8.6], [4.822, 3.277, 6.889], [7.117, 3.914, 8.999], [9.695, 10.276, 10.099], [1.555, 5.878, 6.334], [6.595, 6.029, 10.957], [3.652, 4.265, 9.018], [3.831, 10.454, 5.458], [1.917, 5.953, 7.916], [3.85, 1.557, 8.667], [6.113, 4.17, 6.416], [1.805, 0.593, 11.305], [6.672, 7.052, 9.736], [10.128, 6.584, 12.245], [5.824, 10.224, 12.331], [1.891, 1.73, 6.31], [5.171, 9.845, 7.596], [1.913, 2.136, 10.674], [8.015, 0.734, 7.127], [0.844, 2.901, 6.815], [8.745, 7.208, 12.822], [9.223, 9.119, 5.96], [2.683, 10.059, 7.742], [0.941, 3.118, 8.428], [0.188, 8.897, 9.711], [7.716, 8.277, 9.406], [2.395, 0.167, 6.256], [2.346, 6.169, 12.04], [8.319, 8.799, 12.692], [8.362, 2.306, 6.948], [1.574, 9.873, 10.274], [4.749, 7.971, 5.539], [0.517, 7.113, 6.077], [4.431, 6.442, 5.923], [9.198, 7.92, 9.861], [0.293, 8.938, 8.076], [9.853, 2.446, 10.591], [5.069, 9.499, 5.997], [11.152, 1.733, 21.08], [7.277, 1.807, 22.472], [9.922, 3.434, 21.16], [4.571, 8.699, 24.747], [5.688, 6.95, 25.036], [7.053, -0.052, 26.508], [11.248, 5.107, 20.918], [4.569, 5.204, 24.747], [5.686, -0.051, 25.033], [11.139, 3.447, 22.923], [10.232, 8.874, 16.916], [8.352, 8.693, 26.136], [4.571, 1.701, 24.745], [3.817, 6.196, 14.692], [9.821, 5.196, 24.748], [7.097, 1.693, 24.55], [9.496, -0.057, 26.558], [8.762, 6.734, 14.405], [9.946, 0.039, 21.206], [3.103, 8.698, 26.14], [1.953, 8.68, 22.388], [4.247, 3.451, 26.56], [8.397, 1.225, 17.758], [8.53, 3.424, 22.6], [9.496, 3.442, 26.557], [5.686, 3.452, 25.033], [9.501, 6.945, 26.564], [8.348, 1.693, 26.134], [4.609, -0.169, 21.282], [5.962, 8.739, 21.026], [8.604, 1.735, 20.591], [3.1, 1.7, 26.135], [7.114, 0.456, 19.331], [1.804, 3.45, 26.509], [9.823, 8.693, 24.747], [2.131, 1.765, 22.444], [7.742, 4.281, 13.923], [10.94, 6.945, 25.039], [10.936, 3.445, 25.034], [1.852, 8.688, 24.556], [8.351, 5.194, 26.136], [3.158, 0.012, 22.687], [7.38, 8.878, 22.444], [4.252, 6.952, 26.566], [2.05, 5.038, 22.506], [8.655, 5.091, 20.755], [4.183, 3.551, 19.282], [5.932, -0.06, 22.942], [7.099, 8.691, 24.552], [7.059, 6.945, 26.51], [4.823, 7.073, 21.196], [3.398, 8.692, 20.946], [7.054, 3.448, 26.508], [3.1, 5.2, 26.139], [6.069, 3.462, 22.908], [1.847, 1.693, 24.552], [5.045, -0.012, 19.185], [10.007, 6.756, 21.09], [7.098, 5.195, 24.551], [3.154, 3.444, 22.3], [1.849, 5.194, 24.554], [10.919, 8.668, 20.979], [10.353, 6.149, 16.32], [4.247, -0.049, 26.558], [9.82, 1.692, 24.744], [5.907, 5.425, 20.851], [1.809, 6.944, 26.515], [1.805, -0.05, 26.509], [8.264, 9.618, 20.399], [7.194, 5.142, 22.364], [5.953, 6.966, 22.907], [10.937, -0.056, 25.034], [6.554, 6.887, 16.703], [4.177, 3.528, 13.867], [7.002, 9.273, 17.947], [8.458, 4.366, 16.482], [8.938, 4.94, 14.956], [5.752, 8.112, 17.576], [5.995, 2.043, 18.278], [10.876, 1.763, 16.574], [6.107, 1.351, 20.888], [4.277, 1.882, 18.927], [3.246, 1.625, 17.641], [8.448, 7.15, 22.264], [5.123, 4.395, 16.393], [8.548, 0.055, 22.722], [10.081, 1.635, 18.033], [5.061, 7.247, 18.941], [9.795, 7.003, 18.988], [6.652, 4.61, 18.566], [1.863, 7.33, 17.825], [2.397, 4.228, 15.986], [3.208, 6.649, 22.302], [3.36, 1.342, 20.456], [4.574, 8.782, 16.601], [10.198, 3.154, 18.88], [11.188, 6.916, 22.854], [10.716, 7.354, 17.5], [5.954, 2.762, 12.403], [11.188, -0.134, 22.876], [10.334, 4.199, 14.452], [10.708, 0.344, 18.973], [3.853, 4.594, 15.237]]}, "run_times": ["melt and quench of 2 cells with the learned potential PET-MAD, 64 runs (175 atoms): 2,248 to 10,662 s each on 4 vCPUs (AMD EPYC, Intel Xeon).", "r²SCAN relaxation, 127 runs (175 atoms): 218 to 2,602 s each on 16 vCPUs (AMD EPYC, Intel Xeon).", "HSE06 single point, 2 runs (175 atoms): 895 to 1,028 s each on 16 vCPUs (AMD EPYC)."]}